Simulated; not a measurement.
{"formula": "(NH4)2FeCl5·H2O", "space_group": "Pnma", "property": "relaxed structure and formation energy", "method": {"name": "r²SCAN+U+rVV10 (U = 2.5 eV on Fe)", "program": "dft", "known_error": "On molecular and organic crystals with hydrogen in our tests, none with a Hubbard U, it put 14 formation energies 0.1 eV per atom below their measured enthalpies, and made volumes 5% too small, on average. Its competing phases and elements may have used any of our builds. Put on one zero, their energies agreed within 0.13 meV per atom in nine of ten, but about one magnetic run in fifty ended in another state."}, "notes": ["The hull is built from a list of measured and predicted phases of these elements, in the same method. Most of those were relaxed by a learned potential and then loosely by DFT, which in a few left the potential's cell as it was.", "The energies of the metals with a U, and of O₂, F₂ and Cl₂, each have a shift that is fitted to measured formation enthalpies.", "The formation energy leaves out zero-point energy, which matters with so much hydrogen, and in our tests those of compounds rich in N–H bonds lay 0.06 to 0.19 eV per atom below their measured enthalpies.", "A label such as H1 counts that element's sites, in the structure's order.", "In our tests on oxides, the gap in r²SCAN with a U missed measured ones by 0.5 eV on average, and was about as often too wide as too narrow.", "r²SCAN+U+rVV10 can choose the wrong magnetic order, or give one to a crystal that really has none."], "structure": {"cell": {"a": 13.308, "b": 9.951, "c": 6.861}, "sites": [["N", "8d", 0.1387, 0.0076, 0.1706], ["H", "8d", 0.0355, 0.6708, 0.5502], ["H", "8d", 0.1116, 0.581, 0.1144], ["H", "8d", 0.1013, 0.0877, 0.1094], ["H", "8d", 0.1289, 0.4913, 0.3189], ["H", "8d", 0.2142, 0.0163, 0.1423], ["Fe", "4c", 0.1259, 0.25, 0.6771], ["O", "4c", 0.5043, 0.25, 1.0184], ["Cl", "4c", 0.006, 0.25, 0.9532], ["Cl", "4c", 0.2366, 0.25, 0.4172], ["Cl", "4c", 0.2562, 0.25, 0.8988], ["Cl", "8d", 0.1092, 0.0093, 0.6674]], "relaxed_in": "r²SCAN+U+rVV10 (U = 2.5 eV on Fe)", "before_relaxation": {"source": "a measured one from the Crystallography Open Database", "space_group": "Pnma", "cell": {"a": 13.706, "b": 9.924, "c": 7.024}, "sites": [["N", "8d", 0.1413, 0.0003, 0.1598], ["H", "8d", 0.0256, 0.6704, 0.5471], ["H", "8d", 0.1062, 0.5601, 0.1802], ["H", "8d", 0.1105, 0.0801, 0.1256], ["H", "8d", 0.1554, 0.5011, 0.3025], ["H", "8d", 0.1957, 0.0026, 0.1203], ["Fe", "4c", 0.1163, 0.25, 0.6896], ["O", "4c", 0.4966, 0.25, 0.9994], ["Cl", "4c", 0.006, 0.25, 0.9531], ["Cl", "4c", 0.2232, 0.25, 0.428], ["Cl", "4c", 0.2478, 0.25, 0.8982], ["Cl", "8d", 0.1047, 0.0106, 0.6761]]}}, "values": {"formation_energy_eV_per_atom": -0.849, "energy_above_hull_meV_per_atom": 0, "band_gap_eV": 2.22, "gap_is_direct": true, "least_direct_gap_eV": 2.22, "density_g_per_cm3": 2.1, "volume_Å3_per_atom": 11.95, "magnetic_order": "antiferromagnetic", "kind_of_order_is_decided_in_this_method": true, "net_moment_μB_per_formula_unit": 0.0, "dimensions_of_bonding": 0, "is_polar": false, "nearest_neighbours_Å": {"H–O": 0.97, "N–H": 1.03, "Fe–O": 2.1, "H–Cl": 2.2, "Fe–Cl": 2.31}, "neighbours": {"N": "4 H at 1.03 Å", "H1": "1 O at 0.97 Å, facing 1 Cl at 2.20 Å (O–H···Cl 170°)", "H2, H3, H4 and H5": "1 N at 1.03 Å, facing 1 Cl at 2.32 to 2.41 Å (N–H···Cl 158 to 179°)", "Fe": "1 O at 2.10 Å and 5 Cl (2 at 2.31, 2 at 2.41 and 1 at 2.48 Å) [FeOCl₅ octahedron, angles 85 to 95°]", "O": "2 H at 0.97 Å (108° apart) and 1 Fe at 2.10 Å", "Cl1": "4 H (2 at 2.32 and 2 at 2.34 Å) (bonded to other atoms) and 1 Fe at 2.48 Å", "Cl2 and Cl3": "1 Fe at 2.31 Å", "Cl4": "1 H at 2.20 Å (bonded to another atom) and 1 Fe at 2.41 Å"}, "lowest_mixture_of_other_formulas": [{"formula": "NH4Cl", "space_group": "P-43m", "share_of_atoms": 0.379, "formation_energy_eV_per_atom": -0.687, "structure_is_from": "the Materials Project"}, {"formula": "NH4FeCl4", "space_group": "I4_1/a", "share_of_atoms": 0.368, "formation_energy_eV_per_atom": -0.84, "structure_is_from": "OQMD"}, {"formula": "FeCl2·2H2O", "space_group": "C2/m", "share_of_atoms": 0.142, "formation_energy_eV_per_atom": -1.159, "structure_is_from": "the Materials Project"}, {"formula": "(H3O)Cl", "space_group": "R3m", "share_of_atoms": 0.105, "formation_energy_eV_per_atom": -0.957, "structure_is_from": "the Materials Project"}, {"formula": "N2", "share_of_atoms": 0.005}], "energy_above_that_mixture_meV_per_atom": -14}, "measured": ["The calculation began from the structure of COD 9012597 (Figgis et al., Australian Journal of Chemistry, 1978, doi:10.1071/CH9782717).", "Measured: density 2 g/cm³.", "Measured: density 1.99 g/cm³ (298 K).", "Measured: volume 12.57 Å³/atom (diffraction)."], "notes_on_the_results": {"notes": ["DFT reaches this structure both by itself and after a learned potential has taken the relaxation's first steps. No distortion of lower symmetry was looked for, except any that an order of spins or orbitals brings, so the crystal may be unstable against one.", "The strongest bonds, judged by their lengths, form separate FeOH₂Cl₅ and NH₄ groups, and the shortest contact between those is H–Cl at 2.20 Å. That joins two of one kind of part, and not parts of different kinds. Between atoms other than H it is O–Cl at 3.16 Å.", "The formation energy is relative to N₂ molecules, H₂ molecules, Fe's fitted energy, O₂'s fitted energy and Cl₂'s fitted energy.", "No other structure of this formula was found to lie lower.", "Occupations of the d shells' natural orbitals, out of 1 for each spin, with U = 2.5 eV on Fe: Fe, majority 1.00 × 4, 0.99 and minority 0.34, 0.28, 0.09 × 2, 0.08.", "The band gap is direct, at the zone-boundary point k = (0, 0.5, 0). The valence bands are as high at Γ, to within 0.01 eV. Here k is in the reciprocal axes of the conventional cell."]}, "run_times": {"relaxation_and_ground_state": ["The learned potential PET-OMat, first guess at the structure, which DFT may not use (76 atoms): 16 s on 4 vCPUs (Intel Xeon).", "r²SCAN+U+rVV10 single point, 10 runs (spin-polarised): from 24 s (76 atoms, 8 k-points, light settings) to 88 s (152 atoms, 4 k-points, light settings) on 4 vCPUs, summing to 8.7 min.", "r²SCAN+U+rVV10 single point, 4 runs (spin-polarised, light settings): from 4 s (76 atoms, 12 k-points) to 5 s (152 atoms, 6 k-points) on one H100 GPU, summing to 17 s.", "r²SCAN+U+rVV10 single point, 3 runs (152 atoms, spin-polarised, light settings): from 23 s to 49 s (both of those: 4 k-points) on 16 vCPUs, summing to 97 s.", "r²SCAN+U+rVV10 relaxation, 4 runs (76 atoms, spin-polarised): from 44 s (54 k-points, 2 steps) to 2.1 min (12 k-points, 9 steps) on 16 vCPUs, summing to 4.7 min.", "r²SCAN+U+rVV10 relaxation (76 atoms, 54 k-points, spin-polarised, 4 steps): 8 s on one H100 GPU.", "r²SCAN+U+rVV10 single point (76 atoms, 8 k-points, light settings): 51 s on 4 vCPUs (Intel Xeon 6975P-C).", "r²SCAN+U+rVV10 single point with band energies (76 atoms, 54 k-points, bands at 47 k-points, spin-polarised): 78 s on 16 vCPUs (AMD EPYC 9R45).", "r²SCAN+U+rVV10 single point with band energies (76 atoms, 54 k-points, bands at 29 k-points, spin-polarised): 7 s on one H100 GPU.", "Together these used 2.7 vCPU-hours and 32 s of an H100."]}}